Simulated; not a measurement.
{"reaction": "[Ce(H₂O)₉]⁴⁺ + NH₃ ⇌ [Ce(NH₃)(H₂O)₈]⁴⁺ + H₂O", "what": "Binding of NH₃, to give Ce(IV) with 1 × ammonia, at a net charge of +4", "ligand": {"name": "ammonia", "as_a_neutral_molecule": "NH₃", "SMILES_without_its_movable_protons,_and_with_its_donors_numbered": "[NH3:1]"}, "about": "An equilibrium in water at 25 °C and infinite dilution, of the sort that decides what wet etches, cleans and polishes dissolve and keep in solution. A complex here has one central atom, and is given in its lowest form found, with whatever number of bound waters that has. Ions and ligands are crossed to fill series, so many of these species would really precipitate, polymerise or react further, or form too slowly to be seen, and none of that is considered.", "series": ["Binding of NH₃, to give M(IV) with 1 × ammonia, at a net charge of +4", "Binding of L, with a charge of 0, to give Ce(IV) with 1 × L, at a net charge of +4", "Binding of NH₃, to give Ce(IV) with n × ammonia, at a net charge of +4"], "method": {"solvent": "There are two models of the water, both inside a continuum. The fuller one gives each solute 12 explicit outer waters, beyond any that are bound to its centre. The other has no outer waters. The continuum has no hydrogen bonds, and hydrates small or highly charged ions too weakly, so without outer waters a reaction that neutralises charge is often too favourable by many powers of ten.", "structures": "The learned potential OrbMol-v2, with a cheap continuum and corrections from DFT, searched the number of bound waters, the donors, the protons' places, the shape and the conformation. The lowest forms were then relaxed in B3LYP-D4 by PySCF, in C-PCM water with SMD's radii, with def2-SVP on H to F, def2-TZVP on heavier atoms (less the main groups' f functions), and diffuse functions on N, chalcogens and halogens. They were ranked by their free energy in ωB97M-V, the main method, less 8 kJ/mol for each bound water, which is our estimate of its gain from outer waters. The lowest was given outer waters, as were any close second and any likely form with one or two more bound waters, which may last only among outer ones. The lowest of those was then taken, by that method and the potential's vibrations, or by DFT's own where those were in doubt. It's used in every method. The model with no outer waters uses the form from which that cluster was begun, which needn't be its own lowest. Except under its clusters, a species is described below as it is with no outer waters.", "outer_waters": "The learned potential searched about 250 arrangements of the outer waters on that form, and B3LYP-D4 relaxed the whole of the likeliest cluster in which the solute keeps its protons and ligands. Its vibrations are from one-sided differences of DFT's forces, less the potential's estimate of their anharmonic error. A solute X has the chemical potential of X(H₂O)₁₂, less that of (H₂O)₁₂ at a twelfth of the liquid's concentration. One minimum so stands for the liquid's many arrangements. Bound waters may come off as it relaxes, which leaves more than 12 outer ones, and those further ones are subtracted at water's own chemical potential. The solute's conformation isn't searched again among the waters, so it may keep an inner hydrogen bond that they would really open. A free ligand, or an ion with only water's ligands, usually has the mean of two or three independent searches. Any CCSD(T) value with outer waters is ωB97M-V's, plus what CCSD(T) changes in the reaction without them, in which each proton is for this counted as H₃O⁺ less H₂O. There is none if a species has another form among the waters.", "free_energies": "All methods share the terms for nuclear motion: a rigid rotor with B3LYP-D4's unscaled harmonic vibrations, from differences of its forces, with Grimme's free-rotor entropy for modes under about 100 cm⁻¹. Small imaginary wavenumbers, which waters' nearly free turns often give, count as real. The terms include the spin's multiplicity and the symmetry number, which for a complex and its clusters is that of its donors on the nearest ideal polyhedron, halved if it's chiral and its ligand isn't. A linear complex has the whole molecule's, if that is larger. Other forms, conformers and orbital degeneracy aren't counted. Solutes are at 1 mol/L, and water is the pure liquid.", "stand_ins": "So it searched again, with a closed-shell element standing in for the centre, for the outer waters of [Ce(H₂O)₉]⁴⁺, and for the forms and outer waters of [Ce(NH₃)(H₂O)₈]⁴⁺. DFT relaxed both results with the real element, and the second was taken if it was clearly lower or a new form.", "energies": "Final energies are single points by PySCF, in the def2-TZVPD basis with density fitting, in SMD's continuum of water at 25 °C, with SMD18's radii for Br and I and at least 2 Å for each metal. Elements past Kr have def2's scalar-relativistic core potentials, and there is no other relativity, no spin–orbit coupling and no counterpoise correction. The second continuum is C-PCM, with 1.2 times the van der Waals radii (1.32 Å for H, and at least 2.4 Å for metals) and no surface tensions. The values in a vacuum are on the same structures. There most ions with two or more negative charges don't bind their last electrons, which only the basis holds in. Ce has def2-TZVP, with no diffuse functions.", "water": "With outer waters, a water molecule's chemical potential is the step from (H₂O)₁₂ to (H₂O)₁₃, by the means of about 16 searches of each. Without them, it's that of one molecule in the continuum, at 55.34 mol/L.", "properties": "Charges, spins and Wiberg's bond orders are of ωB97M-V's orbitals in SMD, in intrinsic atomic orbitals that are built on the free atoms' Hartree–Fock orbitals. The frontier levels are that calculation's too, where the lowest empty one is often a diffuse state, and the dipole is about the centre of mass.", "tests": "Of 464 species that were searched again with twice the starts, 13 came out over 14 kJ/mol lower with outer waters, which is 2.5 powers of ten in a constant, and 13 as much higher. The largest fall was 25 kJ/mol. Of 925 searches of outer waters on ions that had several, 1 ended over 25 kJ/mol above their middle one, or the lower of two. Such a stray is left out, but wouldn't be noticed in a complex with a ligand, which nearly always has only one. In 189 reactions with no outer waters, ωB97M-V/def2-QZVPPD was 2.9 kJ/mol from the main method on average (4.2% of their free energies' mean size). In 189 reactions with no outer waters, ωB97M-V by Psi4 was 0.9 kJ/mol from the main method on average (1.3% of their free energies' mean size).", "runs": "The runs below include those on rival forms, whose warnings needn't apply to the forms that are used."}, "results": [{"model": "with 12 outer waters", "equation": "[Ce(H₂O)₉]⁴⁺ + NH₃ ⇌ [Ce(NH₃)(H₂O)₈]⁴⁺ + H₂O", "known_error": "Against 553 binding constants that were measured, or follow from measured constants, ωB97M-V's values with 12 outer waters were 2.5 powers of ten off on average (50% of their mean size), with a mean error of +1.8. The other methods' average misses were: PBE0-D3(BJ) 3.3, r²SCAN-D4 2.9, CCSD(T) 2.5 (on 131). Between like-charged cases that differ only in the ion or the ligand, the 2741 changes were off by 67% of their measured mean size, and 92% of the 1754 of a power of ten or more had the right sign. Within one oxidation state, the 2708 changes were off by 67% of their measured mean size, and 92% of the 1736 of a power of ten or more had the right sign. The check of ωB97M-V, whose marks were 2 powers of ten, 50% and 85%, was missed. For the 270 with a ligand that we class, like this one, as binding by one donor, the mean error was +0.3, with a standard deviation of 1.9. For the 23 with this ligand, the mean error was +1.3, with a standard deviation of 1.1. Too few have this case's charges or this ion to give an error for those.", "scatter": "Independent searches of one solute's outer waters scatter by about 6 kJ/mol, which here is a standard deviation of about 1.4 in the value.", "log₁₀ K of binding": {"ωB97M-V": 1.1, "PBE0-D3(BJ)": 1.5, "r²SCAN-D4": 1.0}, "agreement": "The 3 methods agree in sign, and span 0.5, or 45% of ωB97M-V's value. They share the structures and the model of the water, whose errors aren't in that spread."}, {"model": "with no outer waters", "equation": "[Ce(H₂O)₉]⁴⁺ + NH₃ ⇌ [Ce(NH₃)(H₂O)₈]⁴⁺ + H₂O", "known_error": "Against 553 binding constants that were measured, or follow from measured constants, ωB97M-V's values with no outer waters were 9.3 powers of ten off on average (185% of their mean size), with a mean error of +9.3. The other methods' average misses were: PBE0-D3(BJ) 10.0, r²SCAN-D4 10.1, LC-ωPBE-D3(BJ) 10.4, CCSD(T) 9.1 (on 188). Between like-charged cases that differ only in the ion or the ligand, the 2741 changes were off by 121% of their measured mean size, and 93% of the 1754 of a power of ten or more had the right sign. Within one oxidation state, the 2708 changes were off by 120% of their measured mean size, and 93% of the 1736 of a power of ten or more had the right sign. The check of ωB97M-V, whose marks were 2 powers of ten, 50% and 85%, was missed. For the 270 with a ligand that we class, like this one, as binding by one donor, the mean error was +6.9, with a standard deviation of 5.1. For the 23 with this ligand, the mean error was +3.0, with a standard deviation of 1.5. Too few have this case's charges or this ion to give an error for those.", "log₁₀ K of binding": {"ωB97M-V": 2.8, "PBE0-D3(BJ)": 3.7, "r²SCAN-D4": 2.9, "LC-ωPBE-D3(BJ)": 4.0}, "agreement": "The 4 methods agree in sign, and span 1.2, or 43% of ωB97M-V's value. They share the structures and the model of the water, whose errors aren't in that spread.", "in_another_continuum": {"ωB97M-V in C-PCM": 7.0}}], "free_energy's_parts_kJ_per_mol": {"ωB97M-V energy in a vacuum": -73.3, "ωB97M-V SMD solvation": 50.8, "B3LYP-D4 nuclear motion, with spin and symmetry": 6.7, "total with no outer waters": -15.9, "ωB97M-V change to the model with outer waters": 9.6, "total with 12 outer waters": -6.3}, "species": [{"species": "[Ce(H₂O)₉]⁴⁺", "spin": "singlet", "coordination_number": 9, "shape": "tricapped trigonal prismatic", "bonds_to_the_centre": [{"donor": "H₂O", "B3LYP-D4_lengths_Å": [2.429, 2.435, 2.435, 2.436, 2.44, 2.449, 2.452, 2.456, 2.459], "ωB97M-V_bond_orders": [0.47, 0.47, 0.47, 0.47, 0.46, 0.46, 0.44, 0.44, 0.44]}], "ωB97M-V_charges_e": {"Ce": 1.57, "H₂O, on average": 0.27}, "most_positive_proton": {"on": "O", "ωB97M-V_charge_e": 0.445, "B3LYP-D4_bond_length_Å": 0.973}, "ωB97M-V_levels_eV": {"highest filled": -12.824, "lowest empty": -3.709}, "ωB97M-V_dipole_D": 1.84, "ωB97M-V_SMD_solvation_energy_kJ_per_mol": -3161.9, "B3LYP-D4_zero_point_energy_kJ_per_mol": 577.0, "symmetry_number": 6, "searched": {"relaxations by the learned potential": 264, "constitutions ranked by DFT": 10, "forms that DFT began to relax": 6}, "other_forms": [{"form": "[Ce(H₂O)₈]⁴⁺", "spin": "singlet", "shape": "square antiprismatic", "donors": {"H₂O": 8}, "free_energy_above_it_with_no_outer_waters_kJ_per_mol": {"ωB97M-V": 5.7, "PBE0-D3(BJ)": -0.1, "r²SCAN-D4": 8.8, "LC-ωPBE-D3(BJ)": -2.1}}], "forms_compared_with_outer_waters": {"about": "Each is from its own search, and as DFT left it. Their free energies are by ωB97M-V and the learned potential's vibrations, and are unsure by about 10 kJ/mol. ", "forms": [{"form": "[Ce(H₂O)₉]⁴⁺", "spin": "singlet", "shape": "tricapped trigonal prismatic", "donors": {"H₂O": 9}, "free_energy_kJ_per_mol": 0}, {"form": "[Ce(H₂O)₈]⁴⁺", "spin": "singlet", "shape": "square antiprismatic", "donors": {"H₂O": 8}, "free_energy_kJ_per_mol": 7}]}, "its_clusters_with_outer_waters": [{"hydrogen_bonds_given_to_the_outer_waters": 18, "hydrogen_bonds_taken_from_them": 1, "ωB97M-V_charge_on_them_e": 1.22, "B3LYP-D4_bonds_to_the_centre_Å": {"H₂O": [2.387, 2.39, 2.406, 2.432, 2.459, 2.478, 2.481, 2.488, 2.496]}, "ωB97M-V_chemical_potential_less_that_with_no_outer_waters_kJ_per_mol": -79.1}, {"hydrogen_bonds_given_to_the_outer_waters": 18, "hydrogen_bonds_taken_from_them": 1, "ωB97M-V_charge_on_them_e": 1.19, "B3LYP-D4_bonds_to_the_centre_Å": {"H₂O": [2.365, 2.428, 2.446, 2.448, 2.453, 2.468, 2.47, 2.48, 2.505]}, "ωB97M-V_chemical_potential_less_that_with_no_outer_waters_kJ_per_mol": -78.7}]}, {"species": "NH₃", "spin": "singlet", "most_positive_proton": {"on": "N", "ωB97M-V_charge_e": 0.304, "B3LYP-D4_bond_length_Å": 1.023}, "ωB97M-V_most_negative_donor's_charge_e": -0.91, "ωB97M-V_levels_eV": {"highest filled": -10.225, "lowest empty": 1.528}, "ωB97M-V_dipole_D": 2.06, "ωB97M-V_SMD_solvation_energy_kJ_per_mol": -13.8, "B3LYP-D4_zero_point_energy_kJ_per_mol": 88.7, "symmetry_number": 3, "searched": {"relaxations by the learned potential": 88, "constitutions ranked by DFT": 1, "forms that DFT began to relax": 1}, "its_clusters_with_outer_waters": [{"hydrogen_bonds_given_to_the_outer_waters": 0, "hydrogen_bonds_taken_from_them": 1, "ωB97M-V_charge_on_them_e": -0.11, "ωB97M-V_chemical_potential_less_that_with_no_outer_waters_kJ_per_mol": 13.4}, {"hydrogen_bonds_given_to_the_outer_waters": 0, "hydrogen_bonds_taken_from_them": 1, "ωB97M-V_charge_on_them_e": -0.12, "ωB97M-V_chemical_potential_less_that_with_no_outer_waters_kJ_per_mol": 7.4}, {"hydrogen_bonds_given_to_the_outer_waters": 1, "hydrogen_bonds_taken_from_them": 1, "ωB97M-V_charge_on_them_e": -0.1, "ωB97M-V_chemical_potential_less_that_with_no_outer_waters_kJ_per_mol": 12.0}]}, {"species": "[Ce(NH₃)(H₂O)₈]⁴⁺", "spin": "singlet", "coordination_number": 9, "shape": "tricapped trigonal prismatic", "bonds_to_the_centre": [{"donor": "NH₃", "B3LYP-D4_lengths_Å": [2.51], "ωB97M-V_bond_orders": [0.55]}, {"donor": "H₂O", "B3LYP-D4_lengths_Å": [2.435, 2.439, 2.443, 2.447, 2.453, 2.457, 2.465, 2.468], "ωB97M-V_bond_orders": [0.46, 0.46, 0.46, 0.45, 0.44, 0.44, 0.43, 0.43]}], "ωB97M-V_charges_e": {"Ce": 1.54, "NH₃": 0.35, "H₂O, on average": 0.26}, "most_positive_proton": {"on": "O", "ωB97M-V_charge_e": 0.445, "B3LYP-D4_bond_length_Å": 0.972}, "ωB97M-V_levels_eV": {"highest filled": -12.308, "lowest empty": -3.565}, "ωB97M-V_dipole_D": 2.03, "ωB97M-V_SMD_solvation_energy_kJ_per_mol": -3094.2, "B3LYP-D4_zero_point_energy_kJ_per_mol": 610.9, "symmetry_number": 1, "searched": {"relaxations by the learned potential": 396, "constitutions ranked by DFT": 14, "forms that DFT began to relax": 12}, "other_forms": [{"form": "[Ce(NH₃)(H₂O)₇]⁴⁺", "spin": "singlet", "shape": "square antiprismatic", "donors": {"NH₃": 1, "H₂O": 7}, "free_energy_above_it_with_no_outer_waters_kJ_per_mol": {"ωB97M-V": 5.6, "PBE0-D3(BJ)": -1.0, "r²SCAN-D4": 7.8, "LC-ωPBE-D3(BJ)": -2.6}}], "B3LYP-D4_harmonic_wavenumbers_cm⁻¹": "48i 31 59 74 80 89 96 116 121 129 136 146 150 151 162 165 176 182 194 199 205 210 216 228 236 240 246 252 255 271 283 300 318 327 335 349 351 382 393 397 431 509 524 542 544 558 559 576 598 628 671 1172 1541 1547 1551 1556 1566 1567 1571 1582 1588 1593 3436 3559 3566 3721 3722 3724 3725 3726 3729 3732 3734 3802 3807 3808 3810 3810 3813 3815 3818", "B3LYP-D4_atoms_Å": "Ce 0.000 0.000 0.000; N -1.748 1.792 -0.180; H -1.408 2.540 -0.792; H -2.635 1.447 -0.558; H -1.936 2.203 0.739; O 1.345 1.444 -1.434; O -2.126 -1.200 -0.087; O -0.925 0.091 -2.283; O -0.868 0.080 2.273; O 0.758 2.042 1.159; O 0.138 -2.202 1.072; O 2.230 -0.262 0.974; O 1.176 -1.526 -1.525; H -0.254 -2.962 0.608; H 0.396 2.318 2.018; H 1.863 -1.133 -2.091; H 2.293 1.526 -1.235; H -2.807 -1.004 -0.751; H -0.703 -0.691 -2.817; H 2.679 0.570 1.201; H -1.229 -0.746 2.638; H 0.997 -2.497 1.418; H -1.393 0.808 2.647; H 1.267 1.313 -2.394; H -2.591 -1.392 0.746; H -1.846 0.312 -2.502; H 1.563 -2.330 -1.140; H 2.877 -0.817 0.506; H 0.905 2.854 0.645", "forms_compared_with_outer_waters": {"about": "Each is from its own search, and as DFT left it. Their free energies are by ωB97M-V and the learned potential's vibrations, and are unsure by about 10 kJ/mol. ", "forms": [{"form": "[Ce(NH₃)(H₂O)₈]⁴⁺", "spin": "singlet", "shape": "tricapped trigonal prismatic", "donors": {"NH₃": 1, "H₂O": 8}, "free_energy_kJ_per_mol": 0}, {"form": "[Ce(NH₃)(H₂O)₇]⁴⁺", "spin": "singlet", "shape": "square antiprismatic", "donors": {"NH₃": 1, "H₂O": 7}, "free_energy_kJ_per_mol": 5}]}, "its_clusters_with_outer_waters": [{"hydrogen_bonds_given_to_the_outer_waters": 16, "hydrogen_bonds_taken_from_them": 1, "ωB97M-V_charge_on_them_e": 1.05, "B3LYP-D4_bonds_to_the_centre_Å": {"NH₃": [2.519], "H₂O": [2.386, 2.418, 2.442, 2.455, 2.48, 2.491, 2.497, 2.524]}, "ωB97M-V_chemical_potential_less_that_with_no_outer_waters_kJ_per_mol": -67.4}], "the_first_cluster's_B3LYP-D4_atoms_Å": "Ce 0.000 0.000 0.000; N -1.517 1.951 -0.486; H -1.011 2.676 -1.000; H -2.318 1.662 -1.050; H -1.861 2.363 0.383; O 1.470 1.232 -1.419; O -2.297 -0.852 -0.156; O -0.840 -0.071 -2.351; O -1.165 0.466 2.140; O 0.740 2.094 1.128; O -0.095 -2.028 1.312; O 2.231 -0.295 1.143; O 1.226 -1.665 -1.300; H 0.447 -2.798 1.014; H 1.013 1.937 2.051; H 2.162 -1.409 -1.502; H 2.369 1.390 -1.013; H -2.410 -1.547 -0.849; H -0.120 -0.012 -3.024; H 2.852 0.399 0.806; H -1.833 -0.208 2.413; H -0.041 -2.002 2.309; H -0.517 0.546 2.869; H 1.592 0.940 -2.359; H -2.665 -1.205 0.688; H -1.307 -0.920 -2.527; H 1.283 -2.563 -0.896; H 2.716 -1.149 1.018; H 1.361 2.772 0.766; O 1.253 0.557 3.574; H 1.816 0.198 2.850; H 1.850 0.947 4.231; O 0.074 -1.932 3.982; H 0.682 -2.600 4.335; H 0.554 -1.077 4.059; O 3.852 -1.350 -1.929; H 3.721 -1.604 -2.869; H 4.436 -0.560 -1.941; O 1.358 0.301 -3.926; H 1.934 -0.451 -4.203; H 1.306 0.903 -4.683; O 3.008 -1.825 -4.535; H 3.599 -1.727 -5.299; H 2.542 -2.663 -4.682; O 3.724 1.610 -0.066; H 3.610 2.567 0.106; H 4.504 1.474 -0.650; O -3.078 -1.448 2.391; H -3.978 -1.252 2.698; H -2.842 -2.299 2.795; O 5.614 0.847 -1.874; H 6.526 0.639 -1.614; H 5.696 1.381 -2.680; O -2.272 -2.418 -2.368; H -3.074 -2.551 -2.897; H -1.808 -3.270 -2.372; O 1.510 -3.894 0.224; H 2.443 -3.656 0.437; H 1.470 -4.850 0.075; O 3.774 -2.493 0.566; H 4.622 -2.614 1.018; H 3.984 -2.200 -0.352; O 2.512 4.042 0.353; H 2.306 4.547 -0.450; H 2.649 4.708 1.045"}], "run_times": ["a search by a learned potential (OrbMol-v2, with a cheap continuum), with single points by B3LYP-D4 in C-PCM water in PySCF, 4 runs (3 to 32 atoms): 18 to 560 s each on 8 vCPUs (AMD EPYC, Intel Xeon).", "relaxation of the likeliest forms by B3LYP-D4 in C-PCM water, in PySCF, 3 runs (29 to 32 atoms): 1,517 to 2,161 s each on 16 vCPUs (AMD EPYC).", "a search by a learned potential (OrbMol-v2, with a cheap continuum), with single points and forces by B3LYP-D4 in C-PCM water in PySCF, 2 runs (31 to 32 atoms): 611 to 616 s each on 8 vCPUs (AMD EPYC).", "relaxation of the likeliest forms by B3LYP-D4 in C-PCM water, in PySCF, 2 runs (3 to 4 atoms): 17 to 23 s each on 4 vCPUs (AMD EPYC).", "vibrations by B3LYP-D4 in C-PCM water, in PySCF, 2 runs (3 to 4 atoms): 5 to 7 s each on 4 vCPUs (AMD EPYC).", "def2-TZVPD single points in PySCF, in four functionals in SMD water, and in ωB97M-V also in C-PCM and a vacuum, 4 runs (3 to 26 atoms): 11 to 1,342 s each on 4 vCPUs (AMD EPYC, Intel Xeon).", "def2-TZVPD single points in PySCF, in four functionals in SMD water, and in ωB97M-V also in C-PCM and a vacuum, 6 runs (28 to 32 atoms): 669 to 981 s each on 8 vCPUs (AMD EPYC).", "vibrations by B3LYP-D4 in C-PCM water, in PySCF, 4 runs (25 to 29 atoms): 1,240 to 1,991 s each on 16 vCPUs (AMD EPYC).", "a search of outer waters by a learned potential (OrbMol-v2, with a cheap continuum), 9 runs (40 to 65 atoms): 514 to 1,985 s each on 32 vCPUs (AMD EPYC, Intel Xeon).", "relaxation with outer waters by B3LYP-D4 in C-PCM water, in PySCF, 11 runs (61 to 65 atoms): 1,048 to 2,315 s each on 32 vCPUs (AMD EPYC, Intel Xeon).", "a search of outer waters by a learned potential (OrbMol-v2, with a cheap continuum), with a closed-shell stand-in for the centre, 6 runs (61 to 65 atoms): 1,114 to 3,108 s each on 32 vCPUs (AMD EPYC, Intel Xeon).", "relaxation with outer waters in PySCF, with no result as it ran out of memory: 476 s on 16 vCPUs (AMD EPYC).", "relaxation with outer waters by B3LYP-D4 in C-PCM water, in PySCF (64 atoms): 1,196 s on 60 vCPUs (AMD EPYC).", "def2-TZVPD single points in PySCF, in three functionals in SMD water, 6 runs (61 to 65 atoms): 1,171 to 2,083 s each on 32 vCPUs (AMD EPYC, Intel Xeon).", "vibrations with outer waters by B3LYP-D4 in C-PCM water, in PySCF, 15 runs (40 to 65 atoms): 763 to 4,413 s each on 32 vCPUs (AMD EPYC, Intel Xeon).", "relaxation with outer waters by B3LYP-D4 in C-PCM water, in PySCF, 3 runs (40 atoms): 252 to 392 s each on 16 vCPUs (AMD EPYC).", "def2-TZVPD single points in PySCF, in three functionals in SMD water, 3 runs (40 atoms): 663 to 699 s each on 8 vCPUs (AMD EPYC).", "a search by a learned potential (OrbMol-v2, with a cheap continuum and a closed-shell stand-in for the centre), with single points and forces by B3LYP-D4 in C-PCM water in PySCF (29 atoms): 487 s on 8 vCPUs (Intel Xeon)."]}